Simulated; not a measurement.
{"formula": "AuSn2Te", "space_group": "R-3m", "property": "Mössbauer parameters", "of": {"nucleus": "119Sn"}, "method": {"name": "r²SCAN+rVV10", "program": "dft", "known_error": "In our tests its isomer shifts missed 27 measured ones by 0.12 mm/s on average, and its splittings were typically a quarter off, and too large for tin(II)."}, "notes": ["The parameters are for atoms at rest. Velocities are for the γ ray of 23.87 keV. The splitting has the sign of eQVzz, for the excited level's tabulated quadrupole moment Q of −132 mb (Stone, IAEA, INDC(NDS)-0833, 2021).", "The isomer shift is against CaSnO₃ or SnO₂, from the density at the nucleus by a straight line that is fitted to the measured shifts of 27 sites. How well it ranks similar crystals hasn't been tested.", "Spin–orbit coupling is left out, which can move the gradients at and beside Au, Sn and Te. In our tests it moved some heavy elements' by next to nothing, and Bi's in Bi₂Se₃ by over half."], "structure": {"cell": {"a": 4.178, "c": 20.769}, "sites": [["Au", "3a", 0, 0, 0], ["Sn", "6c", 0, 0, 0.2626], ["Te", "3b", 0, 0, 0.5]], "relaxed_in": "r²SCAN+rVV10", "starting_structure": "a calculated one from the Alexandria database"}, "values": {"sites": {"Sn": {"isomer_shift_mm_per_s": 2.67, "quadrupole_splitting_mm_per_s": -0.27, "Vzz_1e21_V_per_m2": 3.31, "asymmetry": 0, "Vzz_axis": "along c"}}}, "ground_state": {"method": "r²SCAN+rVV10", "program": "dft", "energy_above_hull_meV_per_atom": 46, "magnetic_order": "none"}, "notes_on_the_results": {"notes": ["By Löwdin's projections, Sn's valence shell holds 1.75 s and 2.38 p electrons, of which the p orbital along the axis of Vzz holds 0.77 electrons, and the two across it 0.81 each on average. These counts move charge from anions to cations, so they compare only between sites with like neighbours, and to about 0.03 electron. In our tests an imbalance of under 0.2 electron followed the gradient poorly. In a few test crystals an s electron was worth about +3.6 mm/s of shift, and a p electron −0.4."]}, "run_times": {"this_property": ["r²SCAN+rVV10 single point with electric field gradients, 2 runs (4 atoms): 12 s (4,000 k-points) and 21 s (10,800 k-points) on 16 vCPUs (AMD EPYC).", "r²SCAN+rVV10 single point (4 atoms, 2,048 k-points): 23 s on 4 vCPUs (AMD EPYC).", "Together these used 10 vCPU-minutes."]}}